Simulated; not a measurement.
{"formula": "RbNaAuAs", "space_group": "P2_1/m", "property": "refractive index and optical absorption", "method": {"name": "r²SCAN+rVV10 by independent particles, moved to HSE06's gap, without excitons, local fields, phonons or spin–orbit coupling", "program": "dft", "known_error": "In our tests on 54 crystals with direct gaps over 1.2 eV, it missed the refractive index measured below the gap by 3% on average, while Abbe numbers were about a quarter too high, and absorption near the edge was often only half the measured."}, "notes": ["If p, d or f levels of Au form a band edge, spin–orbit coupling mixes them, which can shrink the spread between polarisations.", "The onsets share the error of HSE06's gap. In our tests on 150 semiconductors to which it gave 1 to 4 eV, HSE06 missed the measured gap by 0.3 eV on average, and was up to about 1 eV too narrow in ionic ones.", "Coordinates of k are in the reciprocal axes of the conventional cell.", "The remaining notes are on the crystal's structure and ground state.", "With spin–orbit coupling a gap in r²SCAN+rVV10 is usually too narrow, so it needn't be nearer the real one than the gap without."], "caution": "Some of these results are doubtful; see the notes after them.", "values": {"refractive_index_at_long_wavelengths": 2.96, "electronic_permittivity": 8.77, "refractive_index_at_589_nm": 3.13, "refractive_index_at_589_nm_by_polarisation": {"along b": 3.33, "at 36° from c": 2.73, "at 52° from a": 3.7}, "birefringence_at_long_wavelengths": 1.064, "birefringence_at_589_nm": 0.976, "abbe_number": null, "onset_of_direct_absorption_at_1_per_μm_eV": 1.4, "onset_above_band_gap_eV": 0.39, "onset_of_direct_absorption_at_10_per_μm_eV": 1.46, "direct_absorption_at_589_nm_per_μm": 18, "efficiency_of_an_ideal_solar_cell_0.5_μm_thick_by_direct_absorption_percent": 21.4}, "structure": {"cell": {"a": 5.86, "b": 5.835, "c": 6.586, "beta": 105.74}, "sites": [["Rb", "2e", 0.4469, 0.25, 0.8282], ["Na", "2e", 0.8245, 0.25, 0.5185], ["Au", "2a", 0, 0, 0], ["As", "2e", 0.2249, 0.25, 0.2983]], "relaxed_in": "r²SCAN+rVV10", "starting_structure": "a calculated one from the Open Quantum Materials Database"}, "ground_state": {"method": "r²SCAN+rVV10", "program": "dft", "energy_above_hull_meV_per_atom": 32, "magnetic_order": "none"}, "notes_on_the_results": {"notes": ["Every transition is moved up by 0.33 eV, which makes the least direct gap 1.40 eV, as in HSE06. The band gap in HSE06 is 1.01 eV, and without phonons nothing is absorbed between the two.", "The transition across r²SCAN+rVV10's least direct gap, at a point near k = (0.01, 0, 0.06), is allowed: its Kane energy 2|p|²/m is 4.39 eV, as a mean over polarisations.", "Some polarisation reaches 1 per μm at 1.40 eV, and at 2.22 eV all of them do, a spread of 0.82 eV. The first polarisation lies along b and the last at 46° from a, 90° apart.", "Up to 8 eV, the mean ε₂, smoothed by 0.1 eV, has peaks of 5.9 at 1.6 eV and 11 at 3.1 eV.", "Light of 589 nm lies above the direct gap, so the index there is the real part of a complex one, which we haven't tested and which can change fast with the wavelength. The mean index doesn't rise from 656 nm to 486, where it is 3.14 and 3.00, so it has no Abbe number.", "Sunlight (AM1.5G) offers 47.8 mA/cm² above the band gap of 1.01 eV, of which a film 500 nm thick on a mirror, with no reflection at its front, absorbs 32.9 by direct transitions. With only the radiative loss of a perfect absorber with that gap, a film's efficiency would be 21.4%. With so indirect a gap a real film also absorbs with a phonon's help, as silicon does, and could be far more efficient.", "Spin–orbit coupling, which is left out, narrows the least direct gap by 0.15 eV, and may move the onsets by as much.", "The remaining notes are on the crystal's structure and ground state.", "At its size, the gap in r²SCAN+rVV10 is typically 20 to 40% too narrow, by our tests, and can be under half the real one."]}, "run_times": {"this_property": ["HSE06 single point with band energies (8 atoms, 80 k-points, bands at 3 k-points): 42 s on 16 vCPUs (Intel Xeon).", "r²SCAN+rVV10 single point with independent-particle optics (8 atoms, 150 k-points, 75-point k-mesh for the optics, 92 bands, k·p interpolation between the k-points): 53 s on 4 vCPUs (Intel Xeon).", "r²SCAN+rVV10 single point with independent-particle optics (8 atoms, 150 k-points, 1 k-point for the optics, 13 empty bands): 32 s on 4 vCPUs (Intel Xeon).", "Together these used 17 vCPU-minutes."]}}